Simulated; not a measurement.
{"formula": "Sc2Te0.75S2.25", "space_group": "Fddd", "property": "random alloy", "of": {"alloy": "Sc2(Te1-xSx)3", "x": 0.75}, "method": {"name": "r²SCAN+rVV10 on a special quasirandom cell of 80 atoms, at 0 K and without the entropy of mixing; the gap is HSE06's without spin–orbit coupling, self-consistent on one k-point, plus what a dense mesh adds in the end members, and with degenerate band edges averaged", "program": "The DFT code, and icet 4.0 for the arrangement", "known_error": "In our tests on 150 semiconductors to which it gave 1 to 4 eV, HSE06 missed the measured gap by 0.3 eV on average, and was up to about 1 eV too narrow in ionic ones; in 15 alloys, mostly of tetrahedral semiconductors, its bowing was 0.2 eV off on average."}, "notes": ["The distances are means over each shared site's 4 nearest atoms.", "Te is spread evenly over 2 kinds of site, though real atoms may prefer one.", "The formation energy is relative to hcp Sc (ferromagnetic in r²SCAN+rVV10, unlike the real metal; the moments lower that metal by about 40 meV per Sc atom), trigonal Te and orthorhombic S₈.", "Coordinates of k are in the reciprocal axes of the conventional cell."], "caution": "Some of these results are doubtful; see the notes after them.", "values": {"band_gap_eV": 1.2, "band_gap_with_spin_orbit_eV": 1.04, "gap_type": null, "valence_top_at": "Γ", "conduction_bottom_at": "zone-boundary point k = (0, 1, 0)", "least_direct_gap_eV": 1.23, "bowing_at_this_x_eV": 2.08, "bowing_with_spin_orbit_eV": 2.4, "end_members_gaps_in_this_structure_eV": {"Sc2Te3": 0.6, "Sc2S3": 1.92}, "mixing_energy_meV_per_atom": 38.5, "interaction_parameter_eV_per_shared_site": 0.342, "formation_energy_eV_per_atom": -1.983, "density_g_per_cm3": 3.7, "volume_Å3_per_atom": 23.13, "volume_above_vegards_law_percent": 0.5, "mean_nearest_neighbour_distances_Å": {"Sc–Te": 2.87, "Sc–S": 2.6}}, "structure": {"origin_choice": 2, "cell": {"a": 7.607, "b": 10.721, "c": 22.697}, "sites": [["Sc", "16g", 0.125, 0.125, 0.0417], ["Sc", "16g", 0.125, 0.125, 0.3767], [{"Te": 0.25, "S": 0.75}, "16e", 0.3688, 0.125, 0.125], [{"Te": 0.25, "S": 0.75}, "32h", 0.1188, 0.3788, 0.5437]], "relaxed_in": "r²SCAN+rVV10", "starting_structure": "one between the relaxed Sc2Te3 and Sc2S3, both begun in the structure of Sc2Te3, which is a measured one from the Crystallography Open Database"}, "ground_state": {"method": "r²SCAN+rVV10", "program": "dft", "energy_above_hull_meV_per_atom": 38}, "notes_on_the_results": {"notes": ["The valence top is the mean of levels that lie up to 0.25 eV apart in this cell.", "The direct and indirect gaps are too close to tell which is the smaller.", "The gap with spin–orbit coupling is HSE06's, less the 0.16 eV that the coupling takes from r²SCAN+rVV10's gap in this cell.", "The structure is the supercell's average, in Sc2Te3's symmetry, and the atoms lie up to 0.46 Å from its sites. A learned potential took the relaxation's first steps, and DFT finished it."]}, "run_times": {"this_property": ["r²SCAN+rVV10 single point, 4 runs (20 atoms): from 9 s (25 k-points, spin-polarised, light settings) to 15 s (96 k-points) on 16 vCPUs (AMD EPYC), summing to 48 s.", "r²SCAN+rVV10 single point, 2 runs (20 atoms, 25 k-points): 12 s (light settings) and 15 s on 4 vCPUs (AMD EPYC).", "r²SCAN+rVV10 relaxation (20 atoms, 32 k-points, 5 steps): 15 s on 16 vCPUs (AMD EPYC).", "r²SCAN+rVV10 single point with band energies, 2 runs (20 atoms, 48 k-points): 13 s (bands at 18 k-points) and 22 s (bands at 63 k-points) on 16 vCPUs.", "r²SCAN+rVV10+SOC single point with band energies (20 atoms, 25 k-points, bands at 9 k-points): 26 s on 16 vCPUs (AMD EPYC).", "r²SCAN+rVV10+SOC single point with density of states (20 atoms, 32 k-points, 256-point k-mesh for the density of states): 72 s on 16 vCPUs (AMD EPYC).", "The learned potential PET-MAD, first guess at the structure, which DFT may not use (20 atoms): 10 s on 4 vCPUs (AMD EPYC).", "r²SCAN+rVV10 single point, 3 runs (20 atoms): from 20 s to 38 s (both of those: 32 k-points) on 4 vCPUs (Intel Xeon), summing to 88 s.", "r²SCAN+rVV10 single point (20 atoms, 96 k-points): 16 s on 16 vCPUs (Intel Xeon).", "r²SCAN+rVV10 relaxation, 2 runs (5 steps): 7 s (20 atoms, 24 k-points) and 41 s (80 atoms, 2×2×2 k-mesh) on 16 vCPUs (AMD EPYC).", "r²SCAN+rVV10 single point with band energies, 3 runs: from 4 s (20 atoms, 24 k-points, bands at 18 k-points) to 20 s (80 atoms, 1 k-point, bands at 2 k-points) on 16 vCPUs, summing to 40 s.", "r²SCAN+rVV10 single point with band energies, 3 runs (20 atoms): from 9 s (4 k-points, bands at 2 k-points) to 22 s (24 k-points, bands at 10 k-points) on 4 vCPUs (Intel Xeon), summing to 47 s.", "The learned potential PET-MAD, relaxations of the shaken end members, with the choice of their supercell (80 atoms): 31 s on 4 vCPUs (AMD EPYC).", "HSE06 single point with band energies, 2 runs (20 atoms, bands at 2 k-points): 35 s (32 k-points) and 39 s (48 k-points) on 32 vCPUs (Intel Xeon).", "HSE06 single point with band energies, 2 runs (20 atoms, 4 k-points, bands at 2 k-points): 13 to 89 s each on 16 vCPUs.", "icet and the learned potential PET-MAD, search for a special quasirandom structure, and its relaxation to start DFT from (80 atoms): 68 s on 4 vCPUs (AMD EPYC).", "r²SCAN+rVV10+SOC single point with band energies, 3 runs (bands at 2 k-points): from 6 s (20 atoms, 4 k-points) to 84 s (80 atoms, 1 k-point) on 16 vCPUs, summing to 1.8 min.", "HSE06 single point with unfolded bands (80 atoms, 1 k-point, bands at 2 k-points): 22 min on 16 vCPUs (Intel Xeon).", "Together these used 9.2 vCPU-hours.", "Of these, the runs added for a random alloy's supercell (methods run: r²SCAN+rVV10, a learned potential, HSE06, r²SCAN+rVV10+SOC) used 8.8 vCPU-hours.", "A calculation may also rest on runs that weren't added for it.", "Its runs, timed or not, include those on its pure end members."]}}